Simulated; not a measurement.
{"formula": "Hf3CoIrCuAl3", "space_group": "P-6", "property": "Bader charges", "method": {"name": "r²SCAN, with Bader's analysis of the density", "program": "our DFT code", "known_error": "In our tests on over 100 crystals, our DFT code's and VASP's mean charges of an element differed by 0.01 e in the median, and by about 0.3 e at most, in perchlorates, where our DFT code's match a calculation with all the electrons."}, "notes": ["A Bader charge is not an oxidation state: in a salt it's usually smaller, and in an alloy it also counts how the atoms share the space.", "Our own script averages the atoms' charges, and gives any maximum of the density on a bond between two like atoms of a non-metal or metalloid to those atoms.", "Electrons between the atoms, as in an electride, count as an atom's unless the density has a maximum there.", "The values leave out spin–orbit coupling.", "The remaining notes are on the crystal's structure and ground state.", "r²SCAN puts the magnetic metals Cr, Fe and Co too low in energy beside many of their compounds, so one that has been made can seem unstable, most of all where that element is among its competing phases.", "r²SCAN can give a metal moments that are too large, or that the real one lacks, and can choose the wrong order."], "caution": "The crystal's structure or ground state is in some doubt; see the notes after the results.", "structure": {"cell": {"a": 7.116, "c": 3.306}, "sites": [["Hf", "3j", 0.0637, 0.3219, 0], ["Co", "1b", 0, 0, 0.5], ["Ir", "1d", "1/3", "2/3", 0.5], ["Cu", "1e", "2/3", "1/3", 0], ["Al", "3k", 0.408, 0.3335, 0.5]], "relaxed_in": "r²SCAN", "starting_structure": "a calculated one from the Open Quantum Materials Database"}, "values": {"mean_charges_e": {"Hf": 1.54, "Co": -1.94, "Ir": -3.12, "Cu": -2.68, "Al": 1.04}, "mean_basin_volumes_Å3": {"Hf": 13.9, "Co": 19.7, "Ir": 28.4, "Cu": 23.5, "Al": 10.6}}, "ground_state": {"method": "r²SCAN", "program": "our DFT code", "energy_above_hull_meV_per_atom": 3, "magnetic_order": "ferromagnetic", "kind_of_order_is_decided_in_this_method": false}, "notes_on_the_results": {"notes": ["The remaining notes are on the crystal's structure and ground state.", "The magnetic order is undecided, since the lowest states are too close to rank with confidence."]}, "run_times": {"this_property": ["Our DFT code, r²SCAN single point with Bader charges (9 atoms, 768 k-points, spin-polarised): 57 s on 16 vCPUs (AMD EPYC)."]}}